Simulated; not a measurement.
{"formula": "FrK3I4", "space_group": "P2/c", "property": "electric field gradients and quadrupole couplings", "method": {"name": "r²SCAN+rVV10", "program": "dft", "known_error": "In our tests on 74 crystals, 83 quadrupole couplings of various elements lay typically 10% from the measured ones, and within 25% four times in five, though small ones can be far off."}, "notes": ["The gradients are for atoms at rest. Vzz is the tensor's principal value of largest size. A coupling is the size of eQVzz/h, for the isotope's tabulated quadrupole moment Q (Stone, IAEA, INDC(NDS)-0833, 2021). A site's number counts its element's sites in the structure's order.", "Spin–orbit coupling is left out, which can move the gradients at and beside I. In our tests it moved some heavy elements' by next to nothing, and Bi's in Bi₂Se₃ by over half.", "We haven't compared a gradient at Fr with measurement, so the known error doesn't cover it.", "The remaining notes are on the crystal's structure and ground state.", "Nearly all the compounds of Fr from which the hull is built are copies of like elements' compounds, so a missing competing phase is likelier than usual.", "The gap of a halide in r²SCAN+rVV10 is typically 25 to 35% too narrow, by our tests.", "With spin–orbit coupling a gap in r²SCAN+rVV10 is usually too narrow, so it needn't be nearer the real one than the gap without."], "caution": "Some of these results are doubtful; see the notes after them.", "structure": {"cell": {"a": 8.881, "b": 10.255, "c": 8.821, "beta": 109.56}, "sites": [["Fr", "2e", 0, 0.1228, 0.25], ["K", "2e", 0, 0.6202, 0.25], ["K", "2f", 0.5, 0.3802, 0.25], ["K", "2f", 0.5, 0.8723, 0.25], ["I", "4g", 0.2561, 0.3855, 0.5125], ["I", "4g", 0.2757, 0.1401, 0.9993]], "relaxed_in": "r²SCAN+rVV10", "starting_structure": "a guess, made by putting other elements into another crystal's structure, with its cell estimated from like compounds, by learned potentials and a fit to DFT's volumes"}, "values": {"sites": {"Fr": {"Vzz_1e21_V_per_m2": 4.24, "asymmetry": 0.42}, "K1": {"Vzz_1e21_V_per_m2": 0.39, "asymmetry": 0.99, "isotope": "39K", "quadrupole_coupling_size_MHz": 0.562, "highest_NQR_line_MHz": 0.323}, "K2": {"Vzz_1e21_V_per_m2": 0.97, "asymmetry": 0.04, "isotope": "39K", "quadrupole_coupling_size_MHz": 1.41, "highest_NQR_line_MHz": 0.707}, "K3": {"Vzz_1e21_V_per_m2": -1.02, "asymmetry": 0.59, "isotope": "39K", "quadrupole_coupling_size_MHz": 1.48, "highest_NQR_line_MHz": 0.784}, "I1": {"Vzz_1e21_V_per_m2": -3.03, "asymmetry": 0.06, "Vzz_axis": "along its bonds to Fr and K", "isotope": "127I", "quadrupole_coupling_size_MHz": 50.4, "highest_NQR_line_MHz": 15.1}, "I2": {"Vzz_1e21_V_per_m2": 3.23, "asymmetry": 0.24, "Vzz_axis": "towards a neighbouring K", "isotope": "127I", "quadrupole_coupling_size_MHz": 53.7, "highest_NQR_line_MHz": 15.9}}}, "ground_state": {"method": "r²SCAN+rVV10", "program": "dft", "energy_above_hull_meV_per_atom": 30, "magnetic_order": "none"}, "notes_on_the_results": {"notes": ["By Löwdin's projections, I1's p orbital along the axis of Vzz holds 1.92 electrons, and the two across it 1.92 each on average; I2's p orbital along the axis of Vzz holds 1.92 electrons, and the two across it 1.92 each on average. These counts move charge from anions to cations, so they compare only between sites with like neighbours, and to about 0.03 electron. In our tests an imbalance of under 0.2 electron followed the gradient poorly.", "Where the asymmetry is near 1, Vzz's sign and axis say little."]}, "run_times": {"this_property": ["r²SCAN+rVV10 single point with electric field gradients (16 atoms, 60 k-points): 28 s on 16 vCPUs (Intel Xeon).", "r²SCAN+rVV10 single point (16 atoms, 60 k-points): 54 s on 16 vCPUs (Intel Xeon).", "Together these used 22 vCPU-minutes."]}}